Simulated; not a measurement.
{"formula": "ZnSO4", "space_group": "Pnma", "property": "Seebeck coefficient against doping and temperature", "of": {"carriers": "electrons"}, "method": {"name": "Boltzmann equation at a constant relaxation time, on HSE06's bands with spin–orbit coupling, as our own script fitted them to its levels and r²SCAN's", "program": "The DFT code and BoltzTraP2 26.3.1", "known_error": "In our only tests with gaps over 1 eV in r²SCAN, on three oxides and TiCoSb, whose gaps reach 2.2 eV, it fell short of all 14 measured coefficients, typically by a third. Our checks add no k-points between the lines that a note describes, so a value can occasionally be off by several times what they show, above all where many bands cross near an edge, as in a supercell."}, "notes": ["Each mass is that of one parabolic band with as many electrons and the same conductivity or Seebeck coefficient.", "The values without an axis are for grains of all orientations side by side.", "While one sign of carrier conducts, the coefficient depends on how the relaxation time changes with energy, and not on its length. The second set of values has scattering in proportion to the density of states, which in doped crystals missed measurements by more, nearly always falling short, and sometimes had the wrong sign.", "The highest power factor is sought among the dopings of 10¹⁷ to 10²¹ per cm³ that give the coefficient the carriers' own sign, and leave the Fermi level within 0.5 eV of the gap.", "Doping only moves the Fermi level in the static crystal's bands, which is crude at 10²¹ per cm³. Phonon drag and polarons are left out, and whether the crystal can be so doped or so heated isn't calculated.", "The remaining notes are on the crystal's structure and ground state.", "The gap in r²SCAN is typically 20 to 30% too narrow, by our tests."], "values": {"net_doping_per_cm3": [1e+18, 1e+19, 1e+20, 1e+21], "seebeck_coefficient_microvolt_per_K": {"300 K": [-396, -206, -64, null], "600 K": [-486, -290, -118, null], "900 K": [-539, -342, -159, null]}, "seebeck_coefficient_with_scattering_by_density_of_states_microvolt_per_K": {"300 K": [-351, -166, -42, null], "600 K": [-440, -246, -83, null], "900 K": [-491, -295, -118, null]}, "seebeck_coefficient_by_axis_microvolt_per_K": {"a": {"300 K": [-395, null, null, null], "600 K": [-486, null, -118, null], "900 K": [-539, -342, -160, null]}, "b": {"300 K": [null, -206, -64, null], "600 K": [-486, -290, -118, null], "900 K": [-539, -342, -159, null]}, "c": {"300 K": [-396, -206, -64, null], "600 K": [-486, -291, -118, null], "900 K": [-539, -342, -159, null]}}, "conductivity_over_relaxation_time_1e18_per_ohm_m_s": {"300 K": [0.06, 0.59, 5.7, null], "600 K": [0.058, 0.58, 5.7, null], "900 K": [0.057, 0.57, 5.6, null]}, "conductivity_over_relaxation_time_by_axis_1e18_per_ohm_m_s": {"a": {"300 K": [0.065, null, 6.2, null], "600 K": [0.063, null, 6.1, null], "900 K": [0.062, 0.61, 6.0, null]}, "b": {"300 K": [null, 0.54, 5.2, null], "600 K": [0.053, 0.53, 5.1, null], "900 K": [0.052, 0.52, 5.0, null]}, "c": {"300 K": [0.06, 0.6, 5.8, null], "600 K": [0.059, 0.59, 5.7, null], "900 K": [0.058, 0.58, 5.6, null]}}, "fermi_level_above_the_conduction_band_bottom_eV": {"300 K": [-0.05, 0.02, 0.16, null], "600 K": [-0.16, -0.04, 0.15, null], "900 K": [-0.29, -0.11, 0.12, null]}, "conductivity_mass_in_electron_masses": {"300 K": [0.47, 0.47, 0.49, null], "600 K": [0.48, 0.48, 0.5, null], "900 K": [0.49, 0.5, 0.51, null]}, "seebeck_mass_in_electron_masses": {"300 K": [0.47, 0.47, 0.47, null], "600 K": [0.47, 0.47, 0.48, null], "900 K": [0.47, 0.47, 0.48, null]}, "highest_power_factor_over_relaxation_time_1e10_W_per_m_K2_s": {"300 K": 2.9, "600 K": 8.0, "900 K": 14}, "doping_at_that_power_factor_per_cm3": {"300 K": 3e+19, "600 K": 8e+19, "900 K": 1e+20}, "seebeck_coefficient_at_that_power_factor_microvolt_per_K": {"300 K": -132, "600 K": -133, "900 K": -133}, "gap_of_these_bands_eV": 6.23}, "structure": {"cell": {"a": 8.615, "b": 6.678, "c": 4.763}, "sites": [["Zn", "4a", 0, 0, 0], ["S", "4c", 0.1785, 0.25, 0.4709], ["O", "4c", 0.1261, 0.25, 0.7676], ["O", "4c", 0.353, 0.25, 0.453], ["O", "8d", 0.125, 0.0663, 0.3331]], "relaxed_in": "r²SCAN", "starting_structure": "a measured one from the Crystallography Open Database"}, "ground_state": {"method": "r²SCAN", "program": "dft", "energy_above_hull_meV_per_atom": 0, "magnetic_order": "none"}, "notes_on_the_results": {"notes": ["The bands are r²SCAN's, corrected by a fit to HSE06's own levels at 38 k-points. Near the edges the fit misses a point that is left out of it by about 6 meV, on average.", "The bands have a gap of 6.23 eV, against a gap of 4.84 eV in r²SCAN with spin–orbit coupling.", "Within 0.3 eV of their bottom, the conduction bands have minima at Γ (one valley).", "The sums count the calculated bands' states within 1.2 eV of the band edges, with BoltzTraP2's limit on the Fermi function's argument (fd._FD_XMAX) set to 60. For the second set, our script finds the mean squared velocity at each energy in bins of 0.005 meV, on up to eight randomly shifted k-meshes.", "BoltzTraP2 interpolated the bands from 467 k-points that symmetry leaves distinct, and misses further points near the edges by about 1 meV. The crystal's lattice planes lie up to 8.6 Å apart, so each k-point near a band edge was put on a line of 12 across the zone, at right angles to those planes. As a check, the sums were repeated with lines of half as many, and with a Fourier series that is smoother from one line to the next, each time with other random shifts. That changes the given tables of Seebeck coefficients and conductivities by 5% or less, with a coefficient's size taken as at least 86 μV/K and at most 500. Any that it changes by over 5%, or doesn't give, is null, as is an axis's coefficient wherever its conductivity is. So is any mass or power factor that rests on one, or itself changes by over 10%, or whose best doping isn't settled.", "A Seebeck coefficient is also null where the Fermi level would lie over 0.5 eV beyond the gap, which wasn't calculated."]}, "run_times": {"this_property": ["r²SCAN+SOC single point with band energies, 10 runs (24 atoms, 36 k-points): from 17 s (bands at 9 k-points) to 3.5 min (bands at 76 k-points) on 16 vCPUs, summing to 12 min.", "Gaussian-process model of a hybrid's correction to the bands, 3 runs: 1 s each on 4 vCPUs (Intel Xeon), summing to 3 s.", "HSE06+SOC single point with band energies, 3 runs (24 atoms, 18 k-points, light settings): from 91 s (bands at 9 k-points) to 1.9 min (bands at 12 k-points) on 32 vCPUs (AMD EPYC), summing to 5.2 min.", "BoltzTraP2, band interpolation and Boltzmann transport, 3 runs (24 atoms, 14 bands): from 14 s to 19 s (both of those: 467 irreducible k-points) on 4 vCPUs (AMD EPYC), summing to 51 s.", "BoltzTraP2, band interpolation and search for valleys (24 atoms, 14 bands, 171 irreducible k-points): 2 s on 4 vCPUs (AMD EPYC).", "Together these used 6.0 vCPU-hours."]}}